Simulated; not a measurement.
{"formula": "Ba2ZrTiO6", "space_group": "Fm-3m", "property": "lattice thermal conductivity", "of": {"temperature_K": 600}, "method": {"name": "the phonons' Boltzmann equation with three-phonon, four-phonon and isotope scattering, and wave-like tunnelling between branches, on forces from r²SCAN", "program": "The DFT code, phono3py 4.13 and FourPhonon 1.3, with our own scripts for the force constants", "known_error": "In our test of r²SCAN near 300 K on 7 crystals with such strongly damped phonons, it was typically a factor of 1.4 from the measured value, and mostly too low."}, "notes": ["Zr and Ti are ordered here on sites with like surroundings, over which a real sample may mix them at random. The conductivity is the ordered model's. Scattering by disorder is left out, so the disordered alloy's may be several times lower, above all where it mixes unlike masses.", "The conductivity is a mean over directions, for the perfect lattice as it is at 0 K, whether or not that survives to this temperature.", "The force constants were fitted to the forces in 52 randomly displaced supercells, with Born charges found by perturbation theory with r²SCAN.", "The strongest bonds set the cubic forces' share, which says little of a loosely held atom.", "The carriers' medians are weighted by the heat that each mode carries, and that of the free path needn't be the product of the other two. These medians follow whichever modes still carry the heat, so more scattering can raise them.", "Branches are counted from the lowest at each wavevector.", "The phonons' mesh has 729 wavevectors, and a listed mode's share of the heat is that of all its equivalent wavevectors together. The modes nearest Γ also stand for the longer waves that the mesh misses, so their shares, and those of the lowest frequencies, depend on the mesh. The four-phonon rates are sampled at random, so the lifetime and share of a mode that is scattered mostly that way can be far off.", "Tunnelling between branches is in the conductivity, and is left out of the shares of the heat and of the medians. Tunnelling isn't calculated again for any figure in grains, with one isotope or without four-phonon scattering.", "The grains' walls are taken to scatter every phonon.", "Wavevectors q are in the reciprocal axes of the conventional cell.", "The remaining notes are on the crystal's structure and ground state.", "The gap in r²SCAN is typically 20 to 30% too narrow, by our tests."], "caution": "Some of these results are doubtful; see the notes after them.", "structure": {"cell": {"a": 8.191}, "sites": [["Ba", "8c", 0.25, 0.25, 0.25], ["Zr", "4a", 0, 0, 0], ["Ti", "4b", 0.5, 0.5, 0.5], ["O", "24e", 0.2573, 0, 0]], "relaxed_in": "r²SCAN", "starting_structure": "a calculated one from the Open Quantum Materials Database"}, "values": {"conductivity_W_per_m_K": 3.2, "isotopically_pure_conductivity_W_per_m_K": 3.2, "conductivity_in_100_nm_grains_W_per_m_K": 2.9, "lattice_thermal_diffusivity_mm2_per_s": 1.1, "isochoric_heat_capacity_MJ_per_m3_K": 2.86, "heat_carriers": {"median_free_path_nm": 2.3, "median_speed_km_per_s": 3.3, "median_lifetime_ps": 1.1, "percent_of_heat_capacity_that_carries_half_the_heat": 4.6}, "frequency_below_which_heat_is_carried_cm-1": {"50%": 111, "90%": 284}, "percent_of_heat_by_frequency_cm-1": {"0 to 50": 16, "50 to 100": 31, "100 to 150": 7, "150 to 200": 20, "200 to 250": 11, "250 to 300": 6, "300 to 350": 4, "over 350": 5}, "percent_of_heat_by_branch": {"1": 14, "2": 17, "3": 17, "4": 1, "5": 1, "6": 2, "7 to 30": 49}, "modes_that_carry_the_most_heat": [{"branch": 3, "at": "q = (1/9, 1/9, 1/9)", "equivalent_wavevectors": 8, "frequency_cm-1": 54, "speed_km_per_s": 6.5, "lifetime_ps": 8.7, "percent_of_heat": 9.5}, {"branch": 1, "at": "q = (2/9, 0, 0)", "equivalent_wavevectors": 6, "frequency_cm-1": 36, "speed_km_per_s": 3.6, "lifetime_ps": 17, "percent_of_heat": 4.0}, {"branch": 2, "at": "q = (2/9, 0, 0)", "equivalent_wavevectors": 6, "frequency_cm-1": 36, "speed_km_per_s": 3.6, "lifetime_ps": 17, "percent_of_heat": 4.0}, {"branch": 2, "at": "q = (2/9, 2/9, 0)", "equivalent_wavevectors": 12, "frequency_cm-1": 49, "speed_km_per_s": 3.3, "lifetime_ps": 8.4, "percent_of_heat": 2.7}, {"branch": 1, "at": "q = (1/9, 1/9, 1/9)", "equivalent_wavevectors": 8, "frequency_cm-1": 31, "speed_km_per_s": 3.6, "lifetime_ps": 6.5, "percent_of_heat": 2.3}, {"branch": 2, "at": "q = (1/9, 1/9, 1/9)", "equivalent_wavevectors": 8, "frequency_cm-1": 31, "speed_km_per_s": 3.6, "lifetime_ps": 6.5, "percent_of_heat": 2.3}, {"branch": 3, "at": "q = (2/9, 2/9, 0)", "equivalent_wavevectors": 12, "frequency_cm-1": 82, "speed_km_per_s": 5.0, "lifetime_ps": 2.9, "percent_of_heat": 2.2}, {"branch": 3, "at": "q = (2/9, 0, 0)", "equivalent_wavevectors": 6, "frequency_cm-1": 60, "speed_km_per_s": 6.0, "lifetime_ps": 3.2, "percent_of_heat": 2.1}], "heat_capacity_weighted_anharmonic_linewidth_percent_of_frequency": 7.5, "cubic_forces_at_classical_thermal_displacements_percent_of_harmonic": 19, "four_phonon_percent_of_heat_carrying_phonons_scattering": 20, "tunnelling_percent_of_conductivity": 27}, "ground_state": {"method": "r²SCAN", "program": "dft", "energy_above_hull_meV_per_atom": 1, "magnetic_order": "none"}, "notes_on_the_results": {"notes": ["The conductivity would be 21% higher without four-phonon scattering, and 1% lower in the relaxation-time approximation.", "Our own correction for the longest sound waves, which phono3py's mesh samples poorly, gives 8% of the conductivity.", "At 600 K its phonons are strongly damped. Heat then also shifts their frequencies, which is left out, and can change the value by a third or more.", "A separate calculation of its harmonic spectrum, by frozen waves, found no imaginary mode at its own wavevectors."]}, "run_times": {"this_property": ["Drawing of randomly displaced supercells: 1 s on 4 vCPUs (AMD EPYC).", "r²SCAN single point, 34 runs: from 11 s (30 atoms, 9 k-points) to 26 s (40 atoms, 12 k-points) on 4 vCPUs (AMD EPYC), summing to 9.8 min.", "r²SCAN single point, 22 runs (50 atoms): from 7 s (2×2×2 k-mesh) to 12 s (9 k-points) on 16 vCPUs (AMD EPYC), summing to 3.4 min.", "r²SCAN DFPT permittivity and Born charges with their ground state (10 atoms, 5×5×5 k-mesh, 5×5×5 k-mesh for the density and further k-points of its own for the field's response): 17 s on 4 vCPUs (AMD EPYC).", "phono3py and FourPhonon, phonon Boltzmann transport with three-phonon scattering and randomly sampled four-phonon processes, after a fit of force constants to given forces (10 atoms, 729 three-phonon q-points): 48 s on 16 vCPUs (AMD EPYC).", "Together these used 1.8 vCPU-hours."]}}